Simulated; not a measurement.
{"formula": "Pr7C3Br10", "space_group": "P-1", "property": "band gap", "method": {"name": "HSE06, without phonons or spin–orbit coupling", "program": "our DFT code", "known_error": "In our tests HSE06 closed several narrow gaps, of up to 0.3 eV, and an optical one of 0.75 eV. A zero can also be false where the real crystal has a lower symmetry."}, "notes": ["The calculation keeps the crystal's symmetry, so it could miss a gap that needs orbitals or charges to order, or atoms to pair.", "The remaining notes are on the crystal's structure and ground state.", "Pr is calculated as trivalent, with its 4f electrons held in the core, so their moment and levels are left out. Its PAW file is pslibrary's, regenerated with an added f projector that was set by agreement with VASP."], "caution": "The crystal's structure or ground state is in some doubt; see the notes after the results.", "structure": {"cell": {"a": 9.111, "b": 11.021, "c": 13.34, "alpha": 86.1, "beta": 71.99, "gamma": 66.66}, "sites": [["Pr", "2i", 0.0283, 0.4375, 0.1681], ["Pr", "2i", 0.0888, 0.2829, 0.424], ["Pr", "2i", 0.1846, 0.7915, 0.6854], ["Pr", "2i", 0.1862, 0.0466, 0.0789], ["Pr", "2i", 0.1926, 0.9149, 0.3669], ["Pr", "2i", 0.4292, 0.2578, 0.8962], ["Pr", "2i", 0.441, 0.1178, 0.1805], ["C", "2i", 0.1024, 0.2306, 0.2336], ["C", "2i", 0.1403, 0.1093, 0.2798], ["C", "2i", 0.4814, 0.0609, 0.9771], ["Br", "2i", 0.0211, 0.432, 0.6348], ["Br", "2i", 0.0564, 0.3074, 0.9632], ["Br", "2i", 0.1769, 0.0472, 0.5674], ["Br", "2i", 0.1832, 0.9206, 0.8775], ["Br", "2i", 0.2131, 0.7769, 0.1718], ["Br", "2i", 0.2806, 0.6475, 0.4805], ["Br", "2i", 0.3281, 0.5254, 0.774], ["Br", "2i", 0.3901, 0.3984, 0.0931], ["Br", "2i", 0.4398, 0.1367, 0.6985], ["Br", "2i", 0.4396, 0.2501, 0.3775]], "relaxed_in": "r²SCAN+rVV10", "starting_structure": "a calculated one from the Materials Project"}, "values": {"band_gap_eV": 0.0}, "ground_state": {"method": "r²SCAN+rVV10", "program": "our DFT code", "energy_above_hull_meV_per_atom": 0, "band_gap_eV": 0.0, "magnetic_order_without_4f_moments": "none"}, "notes_on_the_results": {"notes": ["The bands touch, cross or nearly do, so any gap is under 0.05 eV.", "The band edges aren't followed once the gap has closed, so how far the bands overlap or have crossed is unknown.", "The remaining notes are on the crystal's structure and ground state.", "The ground state's bands, in r²SCAN+rVV10, touch or overlap only slightly, and that functional can close a real gap."]}, "run_times": {"this_property": ["Our DFT code, HSE06 single point with band energies (40 atoms, 4 k-points, bands at 9 k-points): 13 min on 32 vCPUs (AMD EPYC)."]}}